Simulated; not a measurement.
{"formula": "Ni2PdPt3", "space_group": "P4/mmm", "property": "relaxed structure and formation energy", "method": {"name": "r²SCAN", "program": "dft", "known_error": "On magnetic metals in our tests, it missed measured formation enthalpies by 0.08 eV per atom and volumes by 2% on average. Its competing phases and elements may have used one too. Put on one zero, their energies agreed within 0.13 meV per atom in nine of ten, but about one magnetic run in fifty ended in another state."}, "notes": ["A learned potential took the relaxation's first steps, and DFT finished it. No distortion of lower symmetry was looked for, except any that an order of spins or orbitals brings, so the crystal may be unstable against one.", "The values with spin–orbit coupling rest on a further run, with no atom moved and the spins started along c. All the others leave it out.", "The hull is built from a list of measured and predicted phases of these elements, in the same method. Most of those were relaxed by a learned potential and then loosely by DFT, which in a few left the potential's cell as it was.", "In our tests the cohesive energies of 22 transition metals missed by 0.4 eV per atom on average, and a compound carries its elements' errors in proportion.", "The states at the Fermi level are averaged over about 0.1 eV.", "A label such as Pt1 counts that element's sites, in the structure's order.", "The formation energy is relative to ferromagnetic fcc Ni, fcc Pd (ferromagnetic in r²SCAN, unlike the real metal; the moments lower that metal by about 10 meV per Pd atom) and fcc Pt.", "Our list of phases has no other structure of this formula, so none was compared.", "r²SCAN can give a metal moments that are too large, or that the real one lacks, and can choose the wrong order."], "values": {"formation_energy_eV_per_atom": -0.12, "energy_above_hull_meV_per_atom": 4, "cohesive_energy_eV_per_atom": 5.19, "band_gap_eV": 0.0, "states_at_fermi_level_per_eV_per_atom": 0.84, "unenhanced_sommerfeld_coefficient_mJ_per_K2_per_mol_of_atoms": 1.98, "density_g_per_cm3": 16.23, "volume_Å3_per_atom": 13.8, "magnetic_order": "ferromagnetic", "kind_of_order_is_decided_in_this_method": true, "net_moment_μB_per_formula_unit": 3.42, "formation_energy_with_spin_orbit_eV_per_atom": -0.111, "band_gap_with_spin_orbit_eV": 0.0, "states_at_fermi_level_with_spin_orbit_per_eV_per_atom": 0.86, "dimensions_of_bonding": 3, "is_polar": false, "nearest_neighbours_Å": {"Ni–Pt": 2.59, "Pd–Pd": 2.73}, "neighbours": {"Ni": "8 Pt (4 at 2.59 and 4 at 2.63 Å) and 4 Ni at 2.73 Å [cuboctahedron]", "Pd": "4 Pd at 2.73 Å and 8 Pt at 2.81 Å [cuboctahedron]", "Pt1": "8 Ni at 2.63 Å and 4 Pt at 2.73 Å [cuboctahedron]", "Pt2": "4 Ni at 2.59 Å, 4 Pt at 2.73 Å and 4 Pd at 2.81 Å [cuboctahedron]"}, "shortest_distances_of_other_pairs_Å": {"Ni–Pd": 3.76}, "lowest_mixture_of_other_formulas": [{"formula": "NiPdPt2", "space_group": "P4/mmm", "share_of_atoms": 0.667, "formation_energy_eV_per_atom": -0.12, "structure_is_from": "Alexandria"}, {"formula": "NiPt", "space_group": "P4/mmm", "share_of_atoms": 0.333, "formation_energy_eV_per_atom": -0.132, "structure_is_from": "the Materials Project"}], "energy_above_that_mixture_meV_per_atom": 4}, "structure": {"cell": {"a": 2.734, "c": 11.075}, "sites": [["Ni", "2g", 0, 0, 0.3395], ["Pd", "1a", 0, 0, 0], ["Pt", "1d", 0.5, 0.5, 0.5], ["Pt", "2h", 0.5, 0.5, 0.184]], "relaxed_in": "r²SCAN", "before_relaxation": {"source": "a calculated one from the Alexandria database", "space_group": "P4/mmm", "cell": {"a": 2.74, "c": 11.319}, "sites": [["Ni", "2g", 0, 0, 0.34], ["Pd", "1a", 0, 0, 0], ["Pt", "1d", 0.5, 0.5, 0.5], ["Pt", "2h", 0.5, 0.5, 0.183]]}}, "notes_on_the_results": {"notes": ["The relaxed crystal is itself among the listed phases, one from Alexandria."]}, "run_times": {"relaxation_and_ground_state": ["The learned potential PET-OMat, first guess at the structure, which DFT may not use (6 atoms): 8 s on 4 vCPUs (Intel Xeon).", "r²SCAN single point, 19 runs: from 8 s (6 atoms, 98 k-points, spin-polarised) to 2.2 min (12 atoms, 256 k-points, spin-polarised, light settings) on 4 vCPUs (AMD EPYC), summing to 13 min.", "r²SCAN single point, 5 runs (12 atoms, spin-polarised): from 11 s to 25 s (both of those: 256 k-points, light settings) on 16 vCPUs (AMD EPYC), summing to 89 s.", "r²SCAN relaxation, 3 runs (6 atoms, spin-polarised): from 11 s (972 k-points, 4 steps) to 17 s (1,296 k-points, 4 steps) on 16 vCPUs (AMD EPYC), summing to 40 s.", "r²SCAN single point, 7 runs (spin-polarised, light settings): from 23 s (6 atoms, 512 k-points) to 41 s (12 atoms, 256 k-points) on 4 vCPUs (AMD EPYC), summing to 3.5 min.", "r²SCAN single point with band energies (6 atoms, 1,296 k-points, bands at 241 k-points, spin-polarised): 20 s on 16 vCPUs (AMD EPYC).", "r²SCAN single point with density of states (6 atoms, 363 k-points, 2,904-point k-mesh for the density of states, spin-polarised): 13 s on 16 vCPUs (AMD EPYC).", "r²SCAN+SOC single point with density of states (6 atoms, 363 k-points, 2,904-point k-mesh for the density of states): 72 s on 16 vCPUs (AMD EPYC).", "Together these used 2.1 vCPU-hours."]}}